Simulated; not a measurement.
{"formula": "C4H24B2MgN4", "space_group": "P2_12_12", "property": "relaxed structure and formation energy", "method": {"name": "r²SCAN+rVV10", "program": "dft", "known_error": "On molecular and organic crystals with hydrogen in our tests, none with a Hubbard U, it put 14 formation energies 0.1 eV per atom below their measured enthalpies, and made volumes 5% too small, on average. Its competing phases and elements may have used any of our builds. Put on one zero, their energies agreed within 0.13 meV per atom in nine of ten, but about one magnetic run in fifty ended in another state."}, "notes": ["A learned potential took the relaxation's first steps, and DFT finished it. No distortion of lower symmetry was looked for, except any that an order of spins or orbitals brings, so the crystal may be unstable against one.", "The hull is built from a list of measured and predicted phases of these elements, in the same method. Most of those were relaxed by a learned potential and then loosely by DFT, which in a few left the potential's cell as it was.", "The formation energy leaves out zero-point energy, which matters with so much hydrogen, and in our tests those of compounds rich in N–H bonds lay 0.06 to 0.19 eV per atom below their measured enthalpies.", "The cohesive energy is relative to free atoms, and not to free molecules.", "An organic compound can lie far above the hull and still keep, since its bonds change only over high barriers.", "The groups are judged by their atoms' distances, and leave out bonds to metals.", "A label such as N1 counts that element's sites, in the structure's order.", "Our list of phases has no other structure of this formula, so none was compared.", "In a crystal of molecules, the gap in r²SCAN+rVV10 was typically 35 to 45% narrower than by G₀W₀ in our tests."], "values": {"formation_energy_eV_per_atom": -0.269, "energy_above_hull_meV_per_atom": 162, "cohesive_energy_eV_per_atom": 3.71, "band_gap_eV": 6.56, "gap_is_direct": false, "least_direct_gap_eV": 6.63, "density_g_per_cm3": 1.1, "volume_Å3_per_atom": 7.5, "magnetic_order": "none", "covalent_groups_of_non_metals_per_formula_unit": {"C2H8N2": 2, "BH4": 2}, "dimensions_of_bonding": 0, "is_polar": false, "nearest_neighbours_Å": {"N–H": 1.02, "H–C": 1.09, "H–B": 1.21, "H–Mg": 2.02}, "neighbours": {"N1 and N2": "2 H at 1.02 Å (107° apart), 1 C at 1.47 to 1.48 Å and 1 Mg at 2.16 to 2.17 Å", "H1, H2 and H4": "1 B at 1.21 to 1.23 Å", "H3": "1 B at 1.24 Å and 1 Mg at 2.02 Å", "H5, H8, H9 and H10": "1 C at 1.09 Å", "H6, H7, H11 and H12": "1 N at 1.02 Å", "Mg": "2 H at 2.02 Å and 4 N (2 at 2.16 and 2 at 2.17 Å) [MgH₂N₄ octahedron, angles 61 to 101°]", "B1 and B2": "4 H at 1.21 to 1.24 Å", "C1 and C2": "2 H at 1.09 Å (108° apart), 1 N at 1.47 to 1.48 Å and 1 C at 1.52 Å (N–C–C 109°)"}, "lowest_mixture_of_other_formulas": [{"formula": "CH4", "space_group": "I-43m", "share_of_atoms": 0.571, "formation_energy_eV_per_atom": -0.258, "structure_is_from": "the Materials Project"}, {"formula": "Mg(NH2)2", "space_group": "I4_1/acd", "share_of_atoms": 0.2, "formation_energy_eV_per_atom": -0.614}, {"formula": "H2", "space_group": "I4/mmm", "share_of_atoms": 0.114, "formation_energy_eV_per_atom": -0.004, "structure_is_from": "the Materials Project"}, {"formula": "BN", "space_group": "P6_3/mmc", "share_of_atoms": 0.114, "formation_energy_eV_per_atom": -1.409, "structure_is_from": "the Materials Project"}], "energy_above_that_mixture_meV_per_atom": 162}, "structure": {"cell": {"a": 8.363, "b": 9.002, "c": 6.974}, "sites": [["N", "4c", 0.146, 0.1224, 0.3225], ["N", "4c", 0.137, 0.7969, 0.1299], ["H", "4c", 0.0123, 0.389, 0.7533], ["H", "4c", 0.0671, 0.9058, 0.6748], ["H", "4c", 0.1019, 0.0628, 0.8695], ["H", "4c", 0.1181, 0.5102, 0.9577], ["H", "4c", 0.1313, 0.3403, 0.4478], ["H", "4c", 0.127, 0.0805, 0.4565], ["H", "4c", 0.1171, 0.7315, 0.0127], ["H", "4c", 0.1488, 0.3338, 0.1956], ["H", "4c", 0.1265, 0.5978, 0.2973], ["H", "4c", 0.1403, 0.7664, 0.4271], ["H", "4c", 0.2433, 0.3177, 0.8651], ["H", "4c", 0.2343, 0.6142, 0.7033], ["Mg", "2a", 0, 0, 0.1197], ["B", "2a", 0, 0, 0.77], ["B", "2b", 0, 0.5, 0.8551], ["C", "4c", 0.094, 0.2796, 0.3193], ["C", "4c", 0.0866, 0.7136, 0.3016]], "relaxed_in": "r²SCAN+rVV10", "before_relaxation": {"source": "a measured one from the Crystallography Open Database", "space_group": "P2_12_12", "cell": {"a": 8.837, "b": 9.358, "c": 7.131}, "sites": [["N", "4c", 0.1381, 0.1225, 0.3111], ["N", "4c", 0.141, 0.8091, 0.1264], ["H", "4c", 0.0258, 0.3964, 0.7539], ["H", "4c", 0.0706, 0.9136, 0.6753], ["H", "4c", 0.095, 0.065, 0.865], ["H", "4c", 0.1123, 0.5232, 0.9542], ["H", "4c", 0.1134, 0.3272, 0.4402], ["H", "4c", 0.1239, 0.0798, 0.4416], ["H", "4c", 0.1244, 0.745, 0.0127], ["H", "4c", 0.1305, 0.3266, 0.1938], ["H", "4c", 0.1379, 0.6205, 0.2929], ["H", "4c", 0.1457, 0.7828, 0.4171], ["H", "4c", 0.2435, 0.3338, 0.8686], ["H", "4c", 0.2457, 0.6189, 0.7171], ["Mg", "2a", 0, 0, 0.1107], ["B", "2a", 0, 0, 0.7682], ["B", "2b", 0, 0.5, 0.8533], ["C", "4c", 0.0802, 0.2701, 0.3128], ["C", "4c", 0.0951, 0.7299, 0.2952]]}}, "measured": ["Measured at 446 K: a = 8.837 Å, b = 9.358 Å and c = 7.131 Å (Golub et al., Dalton transactions, 2023; COD 7712192). That crystal was hot, and may have another form when cold. The relaxed one has no thermal expansion. The relaxed volume is 11.0% smaller. In the measured cell, the relaxed fractional coordinates put every atom but H within 0.18 Å of its measured place, and every H within 0.24 Å. A measured place of H is often rough, above all where it was found with X-rays, which hardly see H and put it too near the atom that it is bonded to."], "notes_on_the_results": {"notes": ["Its volume ends 11% smaller than in the measured structure from which it began. The calculation leaves out thermal and zero-point expansion.", "The strongest bonds, judged by their lengths, form separate MgBC₄N₄H₂₀ and BH₄ groups, and the shortest contact between those is H–H at 2.03 Å. Between atoms other than H it is N–B at 3.39 Å.", "The formation energy is relative to N₂ molecules, H₂ molecules, hcp Mg, α-rhombohedral B and graphite.", "The relaxed crystal is itself among the listed phases, and the Materials Project or the COD lists a sample in its space group.", "No moments survive from a start with parallel spins.", "The band gap is indirect, from the zone-boundary point k = (0, 0, 0.5) to Γ. The least direct gap lies at Γ. Here k is in the reciprocal axes of the conventional cell."]}, "run_times": {"relaxation_and_ground_state": ["The learned potential PET-MAD, first guess at the structure, which DFT may not use (70 atoms): 53 s on 4 vCPUs (Intel Xeon).", "r²SCAN+rVV10 single point (70 atoms, 16 k-points, spin-polarised): 13 s on 16 vCPUs (AMD EPYC).", "r²SCAN+rVV10 relaxation, 2 runs (70 atoms): 19 s (72 k-points, 2 steps) and 21 s (16 k-points, 10 steps) on 16 vCPUs (AMD EPYC).", "r²SCAN+rVV10 single point with band energies, 2 runs (70 atoms, 24 k-points): 17 s (bands at 33 k-points) and 32 s (bands at 60 k-points) on 16 vCPUs (AMD EPYC).", "Together these used 31 vCPU-minutes."]}}